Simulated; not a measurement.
{"formula": "Ti4PS5", "space_group": "C2/m", "property": "orbital make-up of the electronic states", "method": {"name": "r²SCAN, with Löwdin's projections of the states", "program": "our DFT code", "known_error": "In our tests on 61 crystals, our DFT code and VASP agreed within 0.05 eV on a centre and 1 point on a share nine times in ten, but another choice of orbitals often changes a share by 10 to 60% of itself, and typically moves a centre by 0.1 eV, or by 0.3 for an early metal's d and 0.7 for a metal's p."}, "notes": ["Our DFT code projects the states on free atoms' orbitals, made orthogonal by Löwdin's method, and our own script averages over energy, so counts and shares are approximate.", "A shell's centre is the mean energy of the middle 80% of its filled states, over all its element's atoms, and its marks are the means around their 10% and 90% points. Its count includes its share of the bonds, so a formally empty shell has one too.", "Energies are from the Fermi level, and states are counted down to −17 eV. A shell may have gaps between its marks, so its centre is a mean and needn't be a level. Weight in a distant band can pull a mark far out, and the centre too.", "Densities of states are of both spins, and are converged to about 5%, except beside narrow peaks and in dips. Those at the Fermi level are averaged over about 0.1 eV, so beside a steep edge they take in its tail.", "The rest of the states lies in shells that aren't named, such as most elements' outer s, or in no orbital, as between the atoms. Most metals' empty p shells aren't projected on, so their neighbours' counts and shares take in part of that weight."], "structure": {"cell": {"a": 15.041, "b": 3.459, "c": 7.009, "beta": 101.7}, "sites": [["Ti", "4i", 0.1676, 0, 0.0812], ["Ti", "4i", 0.498, 0, 0.7541], ["P", "2a", 0, 0, 0], ["S", "2c", 0, 0, 0.5], ["S", "4i", 0.3317, 0, 0.1721], ["S", "4i", 0.3358, 0, 0.6791]], "relaxed_in": "r²SCAN", "starting_structure": "a calculated one from the Alexandria database"}, "values": {"filled_shells": {"Ti 3d": {"electrons_per_atom": 2.8, "centre_eV": -3.36, "lower_mark_eV": null, "upper_mark_eV": -0.4}, "P 3p": {"electrons_per_atom": 3.9, "centre_eV": -4.36, "lower_mark_eV": -6.1, "upper_mark_eV": -2.5}, "S 3p": {"electrons_per_atom": 4.6, "centre_eV": -3.83, "lower_mark_eV": -5.7, "upper_mark_eV": -2.0}}, "states_at_the_fermi_level_per_eV_per_atom": 0.53, "mean_states_per_eV_per_atom_in_ranges_from_the_fermi_level": {"−1.5 to 0 eV": 0.24, "−0.3 to 0 eV": 0.42, "0 to 0.3 eV": 0.62, "0 to 1.5 eV": 1.16}, "shares_at_the_fermi_level_percent": {"Ti 3d": 81, "S 3p": 14, "P 3p": 1, "the rest": 4}, "states_at_the_fermi_level_per_eV_per_atom_of_its_element": {"Ti 3d": 1.07, "P 3p": 0.062, "S 3p": 0.15}}, "ground_state": {"method": "r²SCAN", "program": "our DFT code", "energy_above_hull_meV_per_atom": 69, "magnetic_order": "none"}, "notes_on_the_results": {"notes": ["Part of Ti 3d lies far down, among the s bands, which pull its lower mark down to −7.9 eV, so that isn't given as a value.", "Within 1.5 eV of the Fermi level the density of states, per eV and atom and averaged over about 0.1 eV, is highest (2.11) at +1.45 eV. Within 1.5 eV of the Fermi level it is lowest (0.083) at −1.15 eV."]}, "run_times": {"this_property": ["Our DFT code, r²SCAN single point with density of states (10 atoms, 605 k-points, 4,000-point k-mesh for the density of states): 50 s on 16 vCPUs (AMD EPYC)."]}}